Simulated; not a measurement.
{"formula": "Cs2ThO3", "space_group": "C2/m", "property": "band gap", "method": {"name": "HSE06, without phonons or spin–orbit coupling, but for the values that name the coupling", "program": "dft", "known_error": "In our tests on crystals other than halides to which it gave 4 to 6 eV, HSE06 missed 14 measured band gaps by 0.4 eV on average, nearly always too narrow, and 28 edges of absorption by as much, either way."}, "notes": ["HSE06's band edges were sought on its k-mesh, at points where the ground state's bands lie at or near their edges, and where its own levels pointed to a narrower gap. So a place that symmetry doesn't fix is usually taken from those bands, and is only rough.", "The change that spin–orbit coupling makes to the gap is from HSE06 made self-consistent with it.", "Coordinates of k are in the reciprocal axes of the conventional cell."], "caution": "The crystal's structure or ground state is in some doubt; see the notes after the results.", "values": {"band_gap_eV": 4.38, "gap_type": "indirect", "valence_top_at": "near k = (0, 0.5, 0)", "conduction_bottom_at": "zone-boundary point k = (0.5, 0.5, −0.5)", "least_direct_gap_eV": 4.41, "least_direct_gap_at": "zone-boundary point k = (0.5, 0.5, −0.5)", "band_gap_with_spin_orbit_eV": 4.24, "least_direct_gap_with_spin_orbit_eV": 4.3}, "structure": {"cell": {"a": 6.647, "b": 11.465, "c": 7.401, "beta": 107.72}, "sites": [["Cs", "2a", 0, 0, 0], ["Cs", "2d", 0, 0.5, 0.5], ["Cs", "4g", 0, 0.341, 0], ["Th", "4h", 0, 0.1668, 0.5], ["O", "4i", 0.1503, 0, 0.6767], ["O", "8j", 0.2311, 0.2059, 0.3193]], "relaxed_in": "r²SCAN", "starting_structure": "a calculated one from the Alexandria database"}, "ground_state": {"method": "r²SCAN", "program": "dft", "energy_above_hull_meV_per_atom": 0, "band_gap_eV": 3.45, "band_gap_with_spin_orbit_eV": 3.33, "magnetic_order": "none"}, "notes_on_the_results": {"notes": ["The remaining notes are on the crystal's structure and ground state.", "Learned potentials relaxed some other structures of this formula and put them higher, and DFT didn't calculate them, so one may still be lower."]}, "run_times": {"this_property": ["HSE06 single point with band energies, 2 runs (12 atoms): 11 s (18 k-points, bands at 2 k-points) and 35 s (3×3×3 k-mesh, bands at 7 k-points) on 16 vCPUs (Intel Xeon).", "HSE06+SOC single point with band energies (12 atoms, 18 k-points, bands at 2 k-points): 69 s on 16 vCPUs (Intel Xeon).", "Together these used 31 vCPU-minutes."]}}